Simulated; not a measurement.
{"formula": "C13H10O3S4", "space_group": "P-1", "property": "relaxed structure and formation energy", "method": {"name": "r²SCAN+rVV10", "program": "dft", "known_error": "On molecular and organic crystals with hydrogen in our tests, none with a Hubbard U, it put 14 formation energies 0.1 eV per atom below their measured enthalpies, and made volumes 5% too small, on average. Its competing phases and elements may have used any of our builds. Put on one zero, their energies agreed within 0.13 meV per atom in nine of ten, but about one magnetic run in fifty ended in another state."}, "notes": ["The hull is built from a list of measured and predicted phases of these elements, in the same method. Most of those were relaxed by a learned potential and then loosely by DFT, which in a few left the potential's cell as it was.", "The formation energy leaves out zero-point energy, which matters with so much hydrogen.", "The cohesive energy is relative to free atoms, and not to free molecules.", "An organic compound can lie far above the hull and still keep, since its bonds change only over high barriers.", "The groups are judged by their atoms' distances, and leave out bonds to metals.", "A label such as C1 counts that element's sites, in the structure's order.", "The formation energy is relative to graphite, H₂ molecules, O₂ molecules and orthorhombic S₈.", "Our list of phases has no other structure of this formula, so none was compared."], "caution": "Some of these results are doubtful; see the notes after them.", "values": {"formation_energy_eV_per_atom": -0.063, "energy_above_hull_meV_per_atom": 300, "cohesive_energy_eV_per_atom": 4.88, "band_gap_eV": 0.71, "gap_is_direct": false, "least_direct_gap_eV": 0.77, "density_g_per_cm3": 1.62, "volume_Å3_per_atom": 11.67, "magnetic_order": "none", "covalent_groups_of_non_metals_per_formula_unit": {"C13H10O3S4": 1}, "dimensions_of_bonding": 0, "is_polar": false, "nearest_neighbours_Å": {"C–H": 1.08, "C–O": 1.21, "C–C": 1.34, "C–S": 1.7}, "neighbours": {"C1": "3 C (2 at 1.40 and 1 at 1.48 Å)", "C2 and C10": "3 H at 1.09 Å and 1 C at 1.51 Å", "C3, C4 and C7": "1 O at 1.21 to 1.29 Å and 2 C at 1.40 to 1.53 Å", "C5": "2 C at 1.36 and 1.40 Å (122° apart) and 1 S at 1.77 Å", "C6": "1 H at 1.09 Å, 1 O at 1.49 Å and 2 C at 1.51 Å", "C8, C12 and C13": "1 H at 1.08 Å, 1 C at 1.34 to 1.36 Å and 1 S at 1.70 to 1.74 Å (C–C–S 118 to 119°)", "C9 and C11": "1 C at 1.35 Å and 2 S at 1.75 to 1.76 Å", "H1, H2, H3, H4, H5, H6, H7, H8, H9 and H10": "1 C at 1.08 to 1.09 Å", "O1": "2 C at 1.29 and 1.49 Å (117° apart)", "O2 and O3": "1 C at 1.21 to 1.22 Å", "S1, S2, S3 and S4": "2 C at 1.70 to 1.77 Å (95 to 96° apart)"}, "lowest_mixture_of_other_formulas": [{"formula": "C", "share_of_atoms": 0.4}, {"formula": "H2O", "space_group": "R-3", "share_of_atoms": 0.3, "formation_energy_eV_per_atom": -1.067, "structure_is_from": "the Materials Project"}, {"formula": "CH4", "space_group": "I-43m", "share_of_atoms": 0.167, "formation_energy_eV_per_atom": -0.258, "structure_is_from": "the Materials Project"}, {"formula": "S", "share_of_atoms": 0.133}], "energy_above_that_mixture_meV_per_atom": 300}, "structure": {"cell": {"a": 6.817, "b": 9.979, "c": 11.282, "alpha": 94.26, "beta": 107.72, "gamma": 104.04}, "sites": [["C", "2i", 0.0096, 0.1735, 0.2588], ["C", "2i", 0.0473, 0.3388, 0.8841], ["C", "2i", 0.0566, 0.8265, 0.8717], ["C", "2i", 0.0694, 0.9806, 0.7595], ["C", "2i", 0.1053, 0.2762, 0.3668], ["C", "2i", 0.1177, 0.7555, 0.0733], ["C", "2i", 0.1475, 0.9809, 0.9021], ["C", "2i", 0.1542, 0.2437, 0.4856], ["C", "2i", 0.2708, 0.5114, 0.5202], ["C", "2i", 0.3387, 0.7343, 0.1198], ["C", "2i", 0.3413, 0.648, 0.5733], ["C", "2i", 0.4124, 0.9156, 0.6096], ["C", "2i", 0.4739, 0.8816, 0.7249], ["H", "2i", -0.0033, 0.6861, 0.218], ["H", "2i", 0.0554, 0.4485, 0.9083], ["H", "2i", 0.1194, 0.1375, 0.5053], ["H", "2i", 0.1243, 0.8649, 0.0966], ["H", "2i", 0.2044, 0.3222, 0.9266], ["H", "2i", 0.3317, 0.6247, 0.0958], ["H", "2i", 0.4039, 0.7621, 0.2224], ["H", "2i", 0.4483, 0.7991, 0.0798], ["H", "2i", 0.4132, 1.0203, 0.5903], ["H", "2i", 0.4631, 0.0466, 0.1871], ["O", "2i", 0.038, 0.7223, 0.9332], ["O", "2i", 0.0719, 0.068, 0.6902], ["O", "2i", 0.2451, 0.0677, 0.9967], ["S", "2i", 0.1682, 0.4563, 0.3563], ["S", "2i", 0.2725, 0.3756, 0.6099], ["S", "2i", 0.3221, 0.782, 0.4816], ["S", "2i", 0.4557, 0.7068, 0.7366]], "relaxed_in": "r²SCAN+rVV10", "before_relaxation": {"source": "a measured one from the Crystallography Open Database", "space_group": "P-1", "cell": {"a": 7.04, "b": 10.224, "c": 11.407, "alpha": 93.18, "beta": 107.95, "gamma": 104.63}, "sites": [["C", "2i", 0.0114, 0.1821, 0.2626], ["C", "2i", 0.0434, 0.3366, 0.8885], ["C", "2i", 0.0547, 0.8172, 0.8651], ["C", "2i", 0.0626, 0.9672, 0.7527], ["C", "2i", 0.108, 0.2825, 0.3715], ["C", "2i", 0.1166, 0.7493, 0.0672], ["C", "2i", 0.1412, 0.9674, 0.8943], ["C", "2i", 0.156, 0.2477, 0.4872], ["C", "2i", 0.2695, 0.5098, 0.5218], ["C", "2i", 0.3251, 0.7272, 0.1129], ["C", "2i", 0.3405, 0.6417, 0.5748], ["C", "2i", 0.4262, 0.9023, 0.6161], ["C", "2i", 0.4804, 0.8645, 0.727], ["H", "2i", 0.0008, 0.6811, 0.2007], ["H", "2i", 0.0619, 0.4313, 0.9144], ["H", "2i", 0.1277, 0.1565, 0.499], ["H", "2i", 0.1294, 0.8458, 0.0901], ["H", "2i", 0.1728, 0.3153, 0.9232], ["H", "2i", 0.3148, 0.6339, 0.0869], ["H", "2i", 0.3785, 0.7463, 0.2022], ["H", "2i", 0.4174, 0.7869, 0.0793], ["H", "2i", 0.4388, 0.9937, 0.6071], ["H", "2i", 0.4655, 0.0713, 0.2014], ["O", "2i", 0.0393, 0.7158, 0.9285], ["O", "2i", 0.0639, 0.0533, 0.6847], ["O", "2i", 0.2368, 0.0515, 0.9854], ["S", "2i", 0.1673, 0.4579, 0.3604], ["S", "2i", 0.2701, 0.3753, 0.6116], ["S", "2i", 0.3305, 0.7772, 0.4873], ["S", "2i", 0.4489, 0.6931, 0.7368]]}}, "measured": ["Measured at an unlisted temperature: a = 7.040 Å, b = 10.224 Å, c = 11.407 Å, α = 93.18°, β = 107.95° and γ = 104.63° (Miyazaki and Enoki, New Journal of Chemistry, 2009; COD 7051695). The relaxed volume is 6.4% smaller. In the measured cell, the relaxed fractional coordinates put every atom but H within 0.20 Å of its measured place, and every H within 0.39 Å. A measured place of H is often rough, above all where it was found with X-rays, which hardly see H and put it too near the atom that it is bonded to."], "notes_on_the_results": {"notes": ["DFT reaches this structure both by itself and after a learned potential has taken the relaxation's first steps. No distortion of lower symmetry was looked for, except any that an order of spins or orbitals brings, so the crystal may be unstable against one.", "Its volume ends 6% smaller than in the measured structure from which it began. The calculation leaves out thermal and zero-point expansion.", "The strongest bonds, judged by their lengths, form separate C₁₃H₁₀O₃S₄ groups, and the shortest contact between those is H–O at 2.27 Å. Between atoms other than H it is C–O at 3.07 Å.", "No moments survive from a start with parallel spins.", "The band gap is indirect, from the zone-boundary point k = (0, 0.5, 0) to a point near k = (0.24, −0.38, 0.24). The least direct gap lies at the zone-boundary point k = (0, 0.5, −0.5). Here k is in the reciprocal axes of the conventional cell.", "In our tests on crystals of molecules, so narrow a gap in r²SCAN+rVV10 was typically 25 to 40% narrower than HSE06's, which may itself be too narrow."]}, "run_times": {"relaxation_and_ground_state": ["The learned potential PET-MAD, first guess at the structure, which DFT may not use (60 atoms): 29 s on 4 vCPUs (Intel Xeon).", "r²SCAN+rVV10 single point, 2 runs (60 atoms, spin-polarised): 16 s (18 k-points) and 21 s (16 k-points) on 16 vCPUs (AMD EPYC).", "r²SCAN+rVV10 relaxation, 3 runs (60 atoms): from 28 s (16 k-points, 11 steps) to 64 s (24 k-points, 14 steps) on 16 vCPUs, summing to 2.4 min.", "r²SCAN+rVV10 single point with band energies, 3 runs (60 atoms, 40 k-points): from 15 s (bands at 30 k-points) to 48 s (bands at 116 k-points) on 16 vCPUs (AMD EPYC), summing to 86 s.", "Together these used 73 vCPU-minutes."]}}